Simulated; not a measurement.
{"step": "SiH2I2* → SiH2I* + I*", "face": "IrSi(011)", "about": "Part of a network of reactions for the thermal atomic layer deposition of IrSi on itself. The slab was cut from the crystal at rev-vdW-DF2's lattice (a = 5.556, b = 3.295, c = 6.265 Å), and is 7.4 Å thick, with its lowest 50% of atoms held and Si outermost. In rev-vdW-DF2 it had the lowest surface energy, by only 1 to 3%, of 38 endings of 9 low-index faces that aren't polar, each in its smallest cell, at chemical potentials midway between those of the film's equilibria with its two neighbouring solids. In rev-vdW-DF2's tests of this slab with Cl, CO and an adatom, a finer k-mesh than the energies' moved an energy of adsorption by up to 0.03 eV (1.6%), and more held layers by 0.07 eV (4.1%), where the percentages are of those energies' mean size.", "method": "Plane-wave PAW DFT in our DFT code. rev-vdW-DF2 made the structures and vibrations, from starts that learned potentials proposed, and r²SCAN+rVV10, optB88-vdW and RPBE are single points on those structures. optB88-vdW is close kin to rev-vdW-DF2, so their agreement shows little, and RPBE has no dispersion, so it binds large fragments too weakly. A star marks what is adsorbed. Each fragment is alone in its cell on a clean face, where a film that grows is crowded and rough. Energies are electronic, with no zero-point energy unless they say so. The slab is Ir48Si48, with its lowest 48 atoms held, in a cell of 1.57 nm² by 25 Å, with a dipole correction. Its k-mesh is 2×2 shifted for structures and 2×2 shifted for energies, which are extrapolated from a Gaussian smearing of 0.2 eV. Each energy had a search for lower electronic states. rev-vdW-DF2's also tested for a magnet, and the other methods have spin only where it found one. Wavenumbers are with the slab held still, so by the reduced mass the stretch of a bond to one of its atoms is too low, by up to about half where that atom is much the lighter. Reactants and products are each at their lowest found, and apart, from runs that aren't among those timed here. For a metal complex that any cycle doses, a whole silane, H2, O2, O3 and N2O, that is only among the forms in which it lands from the gas. Free molecules and solids were relaxed in rev-vdW-DF2 too, in cells and meshes of their own, and each method has one cutoff for them and the slab. Atoms count as bonded within 1.22 times the sum of their covalent radii plus 0.1 Å, and hollows of different stacking aren't told apart.", "search": "The learned potential PET-MAD began 18 scans and 40 guesses with the bonds half made, and refined the lowest, which it also tried at 24 other places. Another learned potential climbed from 32 copies of the lowest tops. DFT tried 2 of the lowest paths, and a lower one may exist. Moves between sites and conformers are taken to be faster than the step. One calculator jumped between all these structures, which is the likely cause of any warning on its trajectory's energy.", "known_errors": ["Against 15 barriers of small molecules on Ru, Rh, Ir and NiAl, derived from measurements (three are those of functionals that match molecular beams, one of them RPBE), the mean absolute error was 0.41 eV (46% of the mean size) in rev-vdW-DF2, 0.50 (55%) in r²SCAN+rVV10, 0.35 (39%) in optB88-vdW and 0.16 (18%) in RPBE. On average rev-vdW-DF2 put the 7 from the gas 0.56 eV (77%) too low, the 5 splittings on the surface 0.29 eV (31%) too low and the 3 recombinations 0.28 eV (22%) too high. In rev-vdW-DF2, 29 differences between them of over 0.2 eV (0.87 on average) were 58% off, and 86% had the right sign. So rev-vdW-DF2 missed our pass mark (0.2 eV and 25%, with differences under 50% off and 85% right in sign). RPBE met it. Trends between faces are barely tested. No measured case had a halogen, a precursor or a large ligand, or was on Mo or a silicide.", "A random 162 steps were searched again on PET-MAD alone, about three times as hard and from another seed. In rev-vdW-DF2 its top was over 0.1 eV lower (about 14% of a typical barrier) in 24, and that much higher in 11. Only 10 of the lower ones were converged saddles that lead to the products, and those were at most 0.5 eV lower.", "As a test of the program alone, VASP made r²SCAN+rVV10 single points on the same structures for 1099 steps of smaller fragments without spin. Its barriers differed from our DFT code's by a mean 0.004 eV (0.6% of their mean size), and by at most 0.03."], "outcome": "The top is a saddle that was converged on DFT's forces, with a negative curvature along its mode. DFT relaxations from its two sides gave the structures before and after it. Those could stop at 0.05 eV/Å, so either may be a shelf and no true minimum. The saddle's mode hardly changes the reacting Si–I distance, so it's mainly another motion, such as a turn, a slide or an approach to the slab.", "reaction_energy_eV": {"rev-vdW-DF2": -1.94, "r²SCAN+rVV10": -2.22, "optB88-vdW": -1.77, "RPBE": -1.88, "range": "0.45 eV, 23% of their mean size (0.45 eV without RPBE)", "signs": "agree"}, "in_rev-vdW-DF2": {"apart": {"SiH2I2*": "I to 1 Si", "I*": "I to 1 Si", "SiH2I*": "Si to 2 Ir; H to 1 Ir; I to 1 Si"}, "along_the_path": {"before": {"eV_against_the_top_on_the_structures_mesh": -0.08, "parting_Si2–I5_Å": 2.49, "bonded": "I to 1 Si"}, "top": {"eV_against_the_top_on_the_structures_mesh": 0.0, "parting_Si2–I5_Å": 2.51, "bonded": "H to 1 Ir; I to 1 Si"}, "after": {"eV_against_the_top_on_the_structures_mesh": -2.3, "parting_Si2–I5_Å": 4.4, "bonded": "I to 1 Si (×2); Si to 2 Ir; H to 2 Ir"}}, "at_the_top": {"bonds_to_the_slab_Å": {"H4–Ir(s)": [1.78], "I5–Si(s)": [3.05]}, "own_bonds_Å": {"I1–Si2": 2.47, "Si2–H3": 1.49, "Si2–H4": 1.59, "Si2–I5": 2.51}, "bader_charge_e": 0.05, "bader_charges_e": {"I1": -0.44, "Si2": 1.95, "H3": -0.61, "H4": -0.46, "I5": -0.39}, "work_function_eV": {"clean": 4.95, "with_it": 4.67}, "d_band_centre_of_the_bonded_atoms_when_clean_eV": -2.08, "largest_move_of_a_slab_atom_Å": 0.24, "wavenumbers_cm-1": "31i 8 16 23 52 64 135 261 340 385 635 657 1061 1468 2126", "structure_Å": "I1 0.00 0.00 3.72; Si2 1.24 -1.69 2.41; H3 0.66 -3.04 2.67; H4 1.23 -1.09 0.94; I5 3.66 -1.79 3.09; Ir(s) 1.55 -1.95 -0.59; Si(s) 3.90 -1.64 0.05"}}, "notes": ["SiH2I2* is taken as it lands from the gas, with no full bond from its Si to the slab. A form with one may be much lower, and may be the one in which it lands on another face.", "Past the top further bonds part, to give SiHI* + H* + I*, so the path doesn't end at the equation's products, and any backward rate follows only from detailed balance.", "In RPBE the reactant lies above the free molecule at this structure, so that method's rates here mean little."], "doubts": ["Some of these results are doubtful; see the notes after them."], "notes_on_the_results": {"doubts": ["On PET-MAD the molecule broke as it landed in 29 of 112 tries, so it probably also has a faster way to split than this one."]}, "run_times": ["a search for a fragment's poses with the learned potential PET-MAD (101 atoms): 644 s on 16 vCPUs (AMD EPYC).", "a search for a step's saddles with the learned potential PET-MAD (101 atoms): 1,953 s on 16 vCPUs (Intel Xeon).", "rev-vdW-DF2 search for a saddle and its ends in our DFT code, with the learned potential PET-MAD choosing the steps, 2 runs (101 atoms): 131 to 2,223 s each on 16 vCPUs (AMD EPYC).", "rev-vdW-DF2 relaxation of a slab in our DFT code (96 atoms): 55 s on 16 vCPUs (AMD EPYC).", "rev-vdW-DF2 single point on a slab in our DFT code, with a search for lower electronic states, 3 runs (96 to 101 atoms): 29 to 368 s each on 16 vCPUs (AMD EPYC, Intel Xeon).", "r²SCAN+rVV10 single point on a slab in our DFT code, with a search for lower electronic states, 2 runs (96 to 101 atoms): 116 to 133 s each on 16 vCPUs (AMD EPYC).", "optB88-vdW single point on a slab in our DFT code, with a search for lower electronic states, 2 runs (96 to 101 atoms): 31 to 47 s each on 16 vCPUs (AMD EPYC).", "RPBE single point on a slab in our DFT code, with a search for lower electronic states, 2 runs (96 to 101 atoms): 21 to 35 s each on 16 vCPUs (AMD EPYC).", "searches for saddles and their ends with a learned potential, and not DFT (101 atoms): 24 s on one shared H100.", "rev-vdW-DF2 force constants of an adsorbate by finite differences in our DFT code (101 atoms): 1,807 s on 16 vCPUs (Intel Xeon)."]}